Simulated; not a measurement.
{"formula": "LaGaO3", "space_group": "Pm-3m", "property": "Seebeck coefficient against doping and temperature", "of": {"carriers": "holes"}, "method": {"name": "Boltzmann equation at a constant relaxation time, on HSE06's bands with spin–orbit coupling, as our own script fitted them to its levels and r²SCAN's", "program": "The DFT code and BoltzTraP2 26.3.1"}, "notes": ["BoltzTraP2 interpolated the bands from 212 k-points that symmetry leaves distinct, and misses further points near the edges by about 1 meV.", "Each mass is that of one parabolic band with as many holes and the same conductivity or Seebeck coefficient.", "While one sign of carrier conducts, the coefficient depends on how the relaxation time changes with energy, and not on its length. The second set of values has scattering in proportion to the density of states, which in doped crystals missed measurements by more, nearly always falling short, and sometimes had the wrong sign.", "Doping only moves the Fermi level in the static crystal's bands, which is crude at 10²¹ per cm³. Phonon drag and polarons are left out, and whether the crystal can be so doped or so heated isn't calculated.", "The remaining notes are on the crystal's structure and ground state.", "The gap in r²SCAN is typically 20 to 30% too narrow, by our tests."], "caution": "Some of these results are doubtful; see the notes after them.", "structure": {"cell": {"a": 3.878}, "sites": [["La", "1a", 0, 0, 0], ["Ga", "1b", 0.5, 0.5, 0.5], ["O", "3c", 0, 0.5, 0.5]], "relaxed_in": "r²SCAN", "starting_structure": "a calculated one from the Materials Project"}, "values": {"net_doping_per_cm3": [1e+18, 1e+19, 1e+20, 1e+21], "seebeck_coefficient_microvolt_per_K": {"300 K": [820, 622, 427, 248], "600 K": [906, 708, 509, 312], "900 K": [936, 738, 540, 341]}, "seebeck_coefficient_with_scattering_by_density_of_states_microvolt_per_K": {"300 K": [651, 454, 267, 146], "600 K": [841, 643, 447, 266], "900 K": [914, 716, 518, 325]}, "conductivity_over_relaxation_time_1e18_per_ohm_m_s": {"300 K": [0.017, 0.17, 1.7, 17], "600 K": [0.018, 0.18, 1.8, 18], "900 K": [0.018, 0.18, 1.8, 18]}, "fermi_level_below_the_valence_band_top_eV": {"300 K": [-0.15, -0.09, -0.03, 0.04], "600 K": [-0.39, -0.27, -0.15, -0.02], "900 K": [-0.64, -0.46, -0.28, -0.1]}, "conductivity_mass_in_electron_masses": {"300 K": [1.7, 1.7, 1.7, 1.7], "600 K": [1.6, 1.6, 1.6, 1.6], "900 K": [1.6, 1.6, 1.6, 1.6]}, "seebeck_mass_in_electron_masses": {"300 K": [12, 13, 13, 14], "600 K": [12, 12, 12, 12], "900 K": [10, 10, 10, 10]}, "highest_power_factor_over_relaxation_time_1e10_W_per_m_K2_s": {"300 K": 100, "600 K": 170, "900 K": 200}, "doping_at_that_power_factor_per_cm3": {"300 K": 1e+21, "600 K": 1e+21, "900 K": 1e+21}, "seebeck_coefficient_at_that_power_factor_microvolt_per_K": {"300 K": 248, "600 K": 312, "900 K": 341}, "gap_of_these_bands_eV": 4.72}, "ground_state": {"method": "r²SCAN", "program": "dft", "energy_above_hull_meV_per_atom": 40, "magnetic_order": "none"}, "notes_on_the_results": {"notes": ["The bands are r²SCAN's, corrected by a fit to HSE06's own levels at 58 k-points. Near the edges the fit misses a point that is left out of it by about 8 meV, on average.", "The bands have a gap of 4.72 eV, against a gap of 3.88 eV in r²SCAN with spin–orbit coupling. HSE06 places f bands only roughly, so these results would be unreliable if the narrow f bands of La lay near a band edge, which this calculation doesn't tell.", "Within 0.3 eV of their top, the valence bands have maxima at R (one valley, shared by 2 bands), at R (one valley, 0.03 eV lower), at R (one valley, 0.07 eV lower) and at Γ (one valley, 0.22 eV lower). Valleys with a barrier of under 15 meV between them count as one.", "The highest power factor is sought among the dopings of 10¹⁷ to 10²¹ per cm³ that give the coefficient the carriers' own sign, and leave the Fermi level within 0.5 eV of the gap. At 300, 600 and 900 K it is still rising at one of those limits.", "The remaining notes are on the crystal's structure and ground state.", "The crystal lies 40 meV per atom above another structure of this formula, a measured one (COD 1526869) in space group Pnma."], "on_the_method": {"known_error": "In our only tests with gaps over 1 eV in r²SCAN, on three oxides and TiCoSb, whose gaps reach 2.2 eV, it fell short of all 14 measured coefficients, typically by a third."}}, "run_times": {"this_property": ["r²SCAN+SOC single point with band energies, 4 runs (5 atoms, 256 k-points): from 8 s (bands at 10 k-points) to 31 s (bands at 80 k-points) on 4 vCPUs, summing to 67 s.", "r²SCAN+SOC single point with band energies (5 atoms, 256 k-points, bands at 154 k-points): 9 s on 16 vCPUs (AMD EPYC).", "Gaussian-process model of a hybrid's correction to the bands, 3 runs: 2 to 3 s each on 4 vCPUs, summing to 8 s.", "HSE06+SOC single point with band energies, 2 runs (5 atoms, 5×5×5 k-mesh, light settings): 29 s (bands at 20 k-points) and 35 s (bands at 28 k-points) on 16 vCPUs (AMD EPYC).", "BoltzTraP2, band interpolation and Boltzmann transport (5 atoms, 8 bands, 212 irreducible k-points): 9 s on 4 vCPUs (Intel Xeon).", "BoltzTraP2, band interpolation and search for valleys (5 atoms, 8 bands, 212 irreducible k-points): 6 s on 4 vCPUs (Intel Xeon).", "Together these used 25 vCPU-minutes."]}}